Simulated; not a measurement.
{"formula": "Ag3MgF6", "space_group": "P2_1/c", "property": "band gap", "method": {"name": "HSE06, without phonons or spin–orbit coupling", "program": "dft", "known_error": "We have no test on such magnets, and in our tests on 44 magnetic insulators of 3d metals HSE06 missed the measured gap by 0.7 eV on average."}, "notes": ["The least direct gap is taken within one spin.", "HSE06's band edges were sought on its k-mesh, at points where the ground state's bands lie at or near their edges, and where its own levels pointed to a narrower gap. So a place that symmetry doesn't fix is usually taken from those bands, and is only rough.", "Coordinates of k are in the reciprocal axes of the conventional cell.", "The remaining notes are on the crystal's structure and ground state.", "r²SCAN can choose the wrong magnetic order, or give one to a crystal that really has none."], "caution": "The crystal's structure or ground state is in some doubt; see the notes after the results.", "values": {"band_gap_eV": 1.6, "gap_type": "indirect", "valence_top_at": "zone-boundary point k = (0.5, 0, 0)", "conduction_bottom_at": "zone-boundary point k = (0.5, 0.5, −0.5)", "least_direct_gap_eV": 1.66, "least_direct_gap_at": "near k = (0.5, 0.36, 0)", "sizes_of_the_largest_moments_within_atomic_spheres_μB": {"Ag": 0.63}}, "structure": {"cell": {"a": 5.428, "b": 5.624, "c": 10.036, "beta": 119.5}, "sites": [["Ag", "2a", 0, 0, 0], ["Ag", "4e", 0.2674, 0.0531, 0.7569], ["Mg", "2d", 0.5, 0, 0.5], ["F", "4e", 0.1897, 0.0346, 0.2897], ["F", "4e", 0.2644, 0.697, 0.0611], ["F", "4e", 0.3717, 0.2076, 0.0625]], "relaxed_in": "r²SCAN", "starting_structure": "a calculated one from the Alexandria database"}, "ground_state": {"method": "r²SCAN", "program": "dft", "energy_above_hull_meV_per_atom": 28, "band_gap_eV": 0.3, "magnetic_order": "ferromagnetic", "kind_of_order_is_decided_in_this_method": false}, "notes_on_the_results": {"notes": ["Both edges belong to the minority spin.", "The remaining notes are on the crystal's structure and ground state.", "The magnetic order is undecided, since the lowest states are too close to rank with confidence.", "The gap depends on the order: in r²SCAN and on the same k-points, another state, with opposed spins and no net moment, has a gap that is 0.07 eV wider."]}, "run_times": {"this_property": ["HSE06 single point with band energies (20 atoms, 24 k-points, bands at 8 k-points, spin-polarised): 71 s on 16 vCPUs (AMD EPYC)."]}}